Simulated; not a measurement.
{"formula": "ScNbSn", "space_group": "P4/nmm", "property": "magnetic moments under pressure", "method": {"name": "r²SCAN, from cells of slightly less and more volume with the shape and atoms relaxed, at 0 K", "program": "dft", "known_error": "In our tests of r²SCAN on three strongly magnetic metals, the net moment's fall with pressure was within 12% of the measured one in two of them, but three times too small in YFe₂, and in 29 crystals whose d ln m/d ln V was 1 or more, another meta-GGA found no magnetic order in half, and typically differed by a factor of two in the rest."}, "notes": ["The values leave out spin–orbit coupling."], "caution": "Some of these results are doubtful; see the notes after them.", "structure": {"origin_choice": 2, "cell": {"a": 4.092, "c": 7.767}, "sites": [["Sc", "2c", 0.25, 0.25, 0.3436], ["Nb", "2a", 0.75, 0.25, 0], ["Sn", "2c", 0.25, 0.25, 0.7306]], "relaxed_in": "r²SCAN", "starting_structure": "a calculated one from the Alexandria database"}, "values": {"log_moment_slope_with_log_volume": -0.18, "hydrostatic_bulk_modulus_GPa": 103}, "ground_state": {"method": "r²SCAN", "program": "dft", "energy_above_hull_meV_per_atom": 24, "magnetic_order": "ferromagnetic", "kind_of_order_is_decided_in_this_method": false}, "notes_on_the_results": {"notes": ["With 2% less and more volume (steps of 0.02 in ln V), and the shape and atoms relaxed, in the same magnetic order, the pressure changes by +2.15 and −1.97 GPa, which is a bulk modulus of 103 GPa. Each 1% of volume changes a by 0.36% and c by 0.27%.", "The integral of the spin density's size, which is 0.20 μB per atom, changes by +0.16% when squeezed and by −0.57% when stretched, so d ln m/d ln V is −0.18. The net moment changes by +0.003 and −0.005 μB per formula unit.", "In this method a strain lowers the structure's energy, so it is mechanically unstable, and these results are for it with its symmetry kept.", "The remaining notes are on the crystal's structure and ground state.", "The magnetic order is undecided, since the lowest states are too close to rank with confidence. DFT often gives a metal weak moments that the real one lacks, so this one's may not be real."]}, "run_times": {"this_property": ["r²SCAN relaxation in a fixed cell, 5 runs (6 atoms, 648 k-points, spin-polarised): from 11 s (1 step) to 21 s (4 steps) on 16 vCPUs, summing to 74 s."]}}